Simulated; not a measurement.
{"formula": "Ce3Y2ThS6", "space_group": "C2/m", "property": "orbital make-up of the electronic states", "method": {"name": "r²SCAN, with Löwdin's projections of the states", "program": "our DFT code", "known_error": "In our tests on 61 crystals, our DFT code and VASP agreed within 0.05 eV on a centre and 1 point on a share nine times in ten, but another choice of orbitals often changes a share by 10 to 60% of itself, and typically moves a centre by 0.1 eV, or by 0.3 for an early metal's d and 0.7 for a metal's p."}, "notes": ["Our DFT code projects the states on free atoms' orbitals, made orthogonal by Löwdin's method, and our own script averages over energy, so counts and shares are approximate.", "A shell's centre is the mean energy of the middle 80% of its filled states, over all its element's atoms, and its marks are the means around their 10% and 90% points. Its count includes its share of the bonds, so a formally empty shell has one too.", "Energies are from the Fermi level, and states are counted down to −12 eV, or −17 for Ce 5d, Y 4d, Th 6d and S 3p. A shell may have gaps between its marks, so its centre is a mean and needn't be a level. Weight in a distant band can pull a mark far out, and the centre too.", "Densities of states are of both spins, and are converged to about 5%, except beside narrow peaks and in dips. Those at the Fermi level are averaged over about 0.1 eV, so beside a steep edge they take in its tail.", "The rest of the states lies in shells that aren't named, such as most elements' outer s, or in no orbital, as between the atoms. Most metals' empty p shells aren't projected on, so their neighbours' counts and shares take in part of that weight.", "The d shells of Ce, Y and Th are wide enough to take in part of the neighbours' states, so their weight in the filled states and at the Fermi level can be too high.", "The f shell of Th is empty in the free atom, so its count is mixed in from other states, and its weight in the filled states and at the Fermi level depends much on the projection.", "These states are calculated without spin–orbit coupling, which would split Ce 4f, Th 5f and Th 6d.", "The remaining notes are on the crystal's structure and ground state.", "r²SCAN leaves the 4f electron of trivalent Ce at the Fermi level, which can make an insulator a metal. A partly filled 4f shell has several states in r²SCAN, and a calculation can end in one that is up to 0.1 eV per atom above the lowest.", "r²SCAN can give a metal moments that are too large, or that the real one lacks, and can choose the wrong order."], "caution": "The crystal's structure or ground state is in some doubt; see the notes after the results.", "values": {"filled_shells": {"Ce 5d": {"electrons_per_atom": 2.1, "centre_eV": null, "lower_mark_eV": null, "upper_mark_eV": -0.3}, "Ce 4f": {"electrons_per_atom": 1.3, "centre_eV": -0.47, "lower_mark_eV": -2.4, "upper_mark_eV": -0.1}, "Y 4d": {"electrons_per_atom": 2.0, "centre_eV": null, "lower_mark_eV": null, "upper_mark_eV": -0.4}, "Th 6d": {"electrons_per_atom": 2.8, "centre_eV": null, "lower_mark_eV": null, "upper_mark_eV": -0.4}, "Th 5f": {"electrons_per_atom": 0.6, "centre_eV": -2.28, "lower_mark_eV": -5.4, "upper_mark_eV": -0.1}, "S 3p": {"electrons_per_atom": 4.5, "centre_eV": -5.07, "lower_mark_eV": -6.1, "upper_mark_eV": -4.3}}, "states_at_the_fermi_level_per_eV_per_atom": 0.68, "mean_states_per_eV_per_atom_in_ranges_from_the_fermi_level": {"−1.5 to 0 eV": 0.5, "−0.3 to 0 eV": 0.7, "0 to 0.3 eV": 0.8, "0 to 1.5 eV": 1.93}, "shares_at_the_fermi_level_percent": {"Ce 4f": 33, "Ce 5d": 26, "Y 4d": 16, "Th 6d": 9, "Th 5f": 6, "S 3p": 4, "the rest": 6}, "states_at_the_fermi_level_per_eV_per_atom_of_its_element": {"Ce 5d": 0.72, "Ce 4f": 0.92, "Y 4d": 0.65, "Th 6d": 0.71, "Th 5f": 0.52, "S 3p": 0.053}}, "structure": {"cell": {"a": 17.542, "b": 4.001, "c": 8.1, "beta": 103.14}, "sites": [["Ce", "2a", 0, 0, 0], ["Ce", "4i", 0.3368, 0, 0.6672], ["Y", "4i", 0.3338, 0, 0.1668], ["Th", "2c", 0, 0, 0.5], ["S", "4i", 0.1708, 0, 0.075], ["S", "4i", 0.1685, 0, 0.5967], ["S", "4i", 0.4945, 0, 0.2473]], "relaxed_in": "r²SCAN", "starting_structure": "a calculated one from the Alexandria database"}, "ground_state": {"method": "r²SCAN", "program": "our DFT code", "energy_above_hull_meV_per_atom": 8, "magnetic_order": "antiferromagnetic", "kind_of_order_is_decided_in_this_method": false}, "notes_on_the_results": {"notes": ["Part of Ce 5d lies far down, among the s bands, which pull its lower mark down to −10.3 eV, and can pull its centre too, which comes out at −3.54 eV, so neither is given as a value.", "Part of Y 4d lies far down, among the s bands, which pull its lower mark down to −10.8 eV, and can pull its centre too, which comes out at −3.96 eV, so neither is given as a value.", "Part of Th 6d lies far down, among the s bands, which pull its lower mark down to −10.4 eV, and can pull its centre too, which comes out at −3.62 eV, so neither is given as a value.", "Within 1.5 eV of the Fermi level the density of states, per eV and atom and averaged over about 0.1 eV, is highest (3.65) at +1.40 eV. Within 1.5 eV of the Fermi level it is lowest (0.19) at the lower end of that range.", "The remaining notes are on the crystal's structure and ground state.", "The magnetic order is undecided, since the lowest states are too close to rank with confidence."]}, "run_times": {"this_property": ["Our DFT code, r²SCAN single point with density of states, with its SCF unconverged (24 atoms, 100 k-points, 720-point k-mesh for the density of states, spin-polarised): 11 min on 16 vCPUs (Intel Xeon).", "Our DFT code, r²SCAN single point with density of states (24 atoms, 100 k-points, 720-point k-mesh for the density of states, spin-polarised): 40 min on 32 vCPUs (AMD EPYC).", "Together these used 24 vCPU-hours."]}}